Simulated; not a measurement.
{"formula": "CaAgSb", "space_group": "P2_1/m", "property": "electric field gradients and quadrupole couplings", "method": {"name": "r²SCAN+rVV10", "program": "dft", "known_error": "In our tests on 74 crystals, 83 quadrupole couplings of various elements lay typically 10% from the measured ones, and within 25% four times in five, though small ones can be far off."}, "notes": ["The gradients are for atoms at rest. Vzz is the tensor's principal value of largest size. A coupling is the size of eQVzz/h, for the isotope's tabulated quadrupole moment Q (Stone, IAEA, INDC(NDS)-0833, 2021). A site's number counts its element's sites in the structure's order.", "Spin–orbit coupling is left out, which can move the gradients at and beside Sb. In our tests it moved some heavy elements' by next to nothing, and Bi's in Bi₂Se₃ by over half."], "caution": "The crystal's structure or ground state is in some doubt; see the notes after the results.", "structure": {"cell": {"a": 7.518, "b": 4.55, "c": 12.864, "beta": 89.92}, "sites": [["Ca", "2e", 0.0224, 0.25, 0.1276], ["Ca", "2e", 0.1687, 0.25, 0.4215], ["Ca", "2e", 0.5238, 0.25, 0.2012], ["Ag", "2e", 0.1457, 0.25, 0.7098], ["Ag", "2e", 0.5013, 0.25, 0.5881], ["Ag", "2e", 0.6405, 0.25, 0.9568], ["Sb", "2e", 0.2563, 0.25, 0.9237], ["Sb", "2e", 0.7466, 0.25, 0.4097], ["Sb", "2e", 0.7648, 0.25, 0.748]], "relaxed_in": "r²SCAN+rVV10", "starting_structure": "a calculated one from the Alexandria database"}, "values": {"sites": {"Ca1": {"Vzz_1e21_V_per_m2": 0.88, "asymmetry": 0.11, "isotope": "43Ca", "quadrupole_coupling_size_MHz": 0.871, "highest_NQR_line_MHz": 0.186}, "Ca2": {"Vzz_1e21_V_per_m2": 0.93, "asymmetry": 0.02, "isotope": "43Ca", "quadrupole_coupling_size_MHz": 0.921, "highest_NQR_line_MHz": 0.197}, "Ca3": {"Vzz_1e21_V_per_m2": 0.56, "asymmetry": 0.21, "isotope": "43Ca", "quadrupole_coupling_size_MHz": 0.551, "highest_NQR_line_MHz": 0.118}, "Ag1": {"Vzz_1e21_V_per_m2": -1.04, "asymmetry": 0.14}, "Ag2": {"Vzz_1e21_V_per_m2": -1.8, "asymmetry": 0.36}, "Ag3": {"Vzz_1e21_V_per_m2": -2.05, "asymmetry": 0.08}, "Sb1": {"Vzz_1e21_V_per_m2": 15.4, "asymmetry": 0.58, "Vzz_axis": "at 53° to its shortest bond (to Ag)", "isotope": "121Sb", "quadrupole_coupling_size_MHz": 202, "highest_NQR_line_MHz": 57.4}, "Sb2": {"Vzz_1e21_V_per_m2": -17.0, "asymmetry": 0.39, "Vzz_axis": "towards a neighbouring Ca", "isotope": "121Sb", "quadrupole_coupling_size_MHz": 223, "highest_NQR_line_MHz": 65.1}, "Sb3": {"Vzz_1e21_V_per_m2": -17.2, "asymmetry": 0.15, "Vzz_axis": "along b", "isotope": "121Sb", "quadrupole_coupling_size_MHz": 226, "highest_NQR_line_MHz": 67.4}}}, "ground_state": {"method": "r²SCAN+rVV10", "program": "dft", "energy_above_hull_meV_per_atom": 0, "magnetic_order": "none"}, "notes_on_the_results": {"notes": ["By Löwdin's projections, Sb1's p orbital along the axis of Vzz holds 1.35 electrons, and the two across it 1.45 each on average; Sb2's p orbital along the axis of Vzz holds 1.48 electrons, and the two across it 1.38 each on average; Sb3's p orbital along the axis of Vzz holds 1.48 electrons, and the two across it 1.37 each on average. These counts move charge from anions to cations, so they compare only between sites with like neighbours, and to about 0.03 electron. In our tests an imbalance of under 0.2 electron followed the gradient poorly.", "The remaining notes are on the crystal's structure and ground state.", "The ground state's band edges weren't searched for again with spin–orbit coupling, so its gap with that may be too wide.", "In r²SCAN+rVV10, a gap as narrow as this crystal's is often half the real one, or less."]}, "run_times": {"this_property": ["r²SCAN+rVV10 single point with electric field gradients (18 atoms, 100 k-points): 19 s on 16 vCPUs (Intel Xeon).", "r²SCAN+rVV10 single point (18 atoms, 100 k-points): 48 s on 16 vCPUs (Intel Xeon).", "Together these used 18 vCPU-minutes."]}}